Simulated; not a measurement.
{"formula": "SnV4S8", "space_group": "F-43m", "property": "magnetic ground state among collinear orders", "method": {"name": "r²SCAN", "program": "dft", "known_error": "On insulators without a U in our tests, it told rightly whether a magnet has a net moment or is an antiferromagnet in 124 of 135, missed measured ordered moments by 0.4 μB on average, and gave an order to 9 of 22 that really have none. Its competing phases and elements may have used one too. Put on one zero, their energies agreed within 0.13 meV per atom in nine of ten, but about one magnetic run in fifty ended in another state."}, "notes": ["The moments are spins alone, and a site's is that within a sphere whose radius is about 0.4 of its atom's shortest bond.", "A label such as S1 counts that element's sites, in the structure's order.", "The values with spin–orbit coupling rest on a further run, with no atom moved and the spins started along c. All the others leave it out."], "caution": "Some of these results are doubtful; see the notes after them.", "structure": {"cell": {"a": 9.986}, "sites": [["Sn", "4a", 0, 0, 0], ["V", "16e", 0.3924, 0.3924, 0.3924], ["S", "16e", 0.1396, 0.1396, 0.1396], ["S", "16e", 0.6236, 0.6236, 0.6236]], "relaxed_in": "r²SCAN", "starting_structure": "a calculated one, made by putting other elements into a structure from the Materials Project or the Crystallography Open Database and relaxing it with the learned potential PET-OMat"}, "values": {"magnetic_order": "antiferromagnetic", "kind_of_order_is_decided_in_this_method": true, "net_moment_μB_per_formula_unit": 0.0, "site_moments_μB": {"V": [1.45, -1.45], "S1": [0.04, -0.04], "S2": [0.05, -0.05]}, "with_spin_orbit": {"sizes_of_spin_moments_μB": {"V": 1.44}}, "without_it_on_the_same_k_points": {"sizes_of_spin_moments_μB": {"V": 1.45}}, "list_of_orders": [{"order": "the ground state's order (spins opposed in 2/3 of the V–V pairs at 3.04 Å, none at 4.02 Å and 2/3 at 6.13 Å)", "energy_meV_per_magnetic_atom": -45}, {"order": "spins opposed in 2/3 of the V–V pairs at 3.04 Å, 2/3 at 4.02 Å and 1/3 at 6.13 Å", "energy_meV_per_magnetic_atom": -40}, {"order": "spins opposed in 2/3 of the V–V pairs at 3.04 Å, 2/3 at 4.02 Å and 2/3 at 6.13 Å", "energy_meV_per_magnetic_atom": -34}, {"order": "parallel spins", "energy_meV_per_magnetic_atom": 0}]}, "ground_state": {"method": "r²SCAN", "program": "dft", "energy_above_hull_meV_per_atom": 12}, "notes_on_the_results": {"notes": ["By their coarse meshes of k-points, the list's energies can be several meV off.", "Spins are opposed in 2/3 of the V–V pairs at 3.04 Å and in none at 4.02 Å. The spins form (100) layers 2.1 to 2.8 Å apart, two up and two down.", "This is the lowest state found from 12 collinear starts. The list's distances and energies, per V, are from rougher runs with fewer k-points, on one structure close to the final one. With the two compared states relaxed and with the full k-points, this state lies 45 meV per V below parallel spins. The list leaves out further states, from +16.8 up.", "In its magnetic order, a distortion strains the crystal by up to 1.1% and shifts atoms by up to 0.04 Å, which is averaged out in the structure that is given. Before that averaging, V has 6 S at 2.29 to 2.57 Å.", "Calculated moments can open a gap as narrow as this crystal's in one that is really a metal, as r²SCAN's do in TaSe₂, though a real gap may also be wider."]}}